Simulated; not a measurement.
{"film": "amorphous In–Ga oxide (In:Ga = 1:5)", "defect": "one H in an oxygen vacancy", "method": "Plane-wave PAW DFT in VASP 6.6.1, with the potentials In_d, Ga_d_GW, Zn, O and H, at 450 eV, in a periodic amorphous cell of about 72 metal atoms, made self-consistent at the one k-point (¼, ¼, ¼). Each run begins with a rough one in PBEsol, which in a charged cell gives a BRMIX warning, as it starts from neutral atoms. Every run is a single point at a structure that r²SCAN relaxed in our DFT code, in a cell that a learned potential had quenched. A defect's structure is a minimum from a search about one site. It needn't be the lowest there, nor its charge the stable one. The cell has one defect for about 100 O, and a uniform background cancels any charge. Its O are matched to the perfect film's by the least movement, which also names any vacant site, and a distance from the defect is from the nearest of that site and its H. r²SCAN and LAK are meta-GGAs, and HSE06 is a screened hybrid. A quadrupole coupling, as NMR sees it, is C_Q = eQV_zz/h, where V_zz is the largest principal value in size of the electric field gradient at the nucleus, with the atoms at rest and no spin. η is that tensor's asymmetry, from 0 to 1, and near 1 the sign of C_Q means little. Q is 2.85783 for ²H, −25.58 for ¹⁷O, 772 for ¹¹⁵In, 107 for ⁷¹Ga and 122 for ⁶⁷Zn, in mb (Pyykkö, Mol. Phys. 116, 1328, 2018), the last good to 8%. The cores are frozen, so their polarisation is left out. The atoms described are any H, any hydroxyl's O, the nearest metal to any H on metal and, where electrons are trapped, the nearby metal or pair of metals whose spheres gain most s electrons in r²SCAN. Beside an H, those must also match the metals that hold the electrons in our DFT code. If that leaves no O or no metal, the most changed one is added, which is that within 4 Å whose 1s level the defect moves most, up or down. In, Ga and Zn count as bonded to O within 2.65, 2.35 and 2.5 Å, and to H within 2.45, 2.2 and 2.25, and H to O within 1.3.", "film's_making": "The film is modelled by 8 cubic, periodic and stoichiometric cells of 180 atoms, with no surface and no hydrogen of their own. A learned potential cooled each from a melt, at 10 K/ps from 1,900 to 700 K, at no pressure. r²SCAN relaxed the cells to zero pressure, though a cube keeps a shear stress of about 1 GPa, and aged them: it put a vacancy (neutral, and +2) or a proton at each O, or a hydride beside each metal atom, relaxed, undid that and relaxed again, and kept any form that was over 0.04 eV lower with no O–O or metal–metal bond. A wider search can still find lower ones. A sputtered or ALD film isn't made so, and its structure may differ.", "known_errors": "Against PySCF's r²SCAN with all electrons in 11 small molecules, the gradients at In, Ga and Zn were on average 10 to 12% too small with the usual potentials, and 2 to 4% with semicore ones, which free the next s and p shells. With either they were about 4% too small at O, and 3% too large at H. In four cells of amorphous InGaZnO₄, semicore potentials raised In's by 10%, Ga's by 9% and Zn's by 4%. No value here is corrected for that. In five defects' cells with the usual potentials, a cutoff of 600 eV or four k-points moved an element's in r²SCAN by under 1% on average. No larger cell was tried, and no second code has repeated a film.", "lab_check": "Against seven measured couplings of Zn, Ga and O in crystalline oxides and hydroxides, r²SCAN's median miss was 20%, which misses our bar of 15%, LAK's 20% and HSE06's 18%. r²SCAN's were 20 to 26% too small at three Ga, 43% at the one Zn, and up to 17% too large at three O. With semicore potentials, which we tried afterwards, its median miss was 18%. We found none at In or H, or in a film.", "series": "Quadrupole couplings: single H atoms in oxygen vacancies in amorphous In–Ga oxide (In:Ga = 1:5)", "cell": {"name": "cell 7, site 80", "atoms_with_no_defect": "In12 Ga60 O108", "side_Å": 12.94, "film's_density_g/cm³": 5.5}, "charge": "−1", "hydrogen_is": "H on metal", "metals_about_the_vacant_site_in_the_perfect_film": "Ga3", "atoms_within_4_Å_of_the_defect_or_described_below,_by_their_numbers_in_this_cell,_xyz_in_Å": "the vacant site: 0.13 0.37 -0.17; H 179: 0.00 0.00 0.00; Ga 17: 1.54 -0.46 0.85; Ga 69: -1.68 -0.10 0.75; Ga 23: 0.09 2.33 -1.25; O 135: 0.82 0.50 2.31; O 124: 2.37 -0.97 -0.81; O 136: -0.49 2.94 0.39; O 131: -2.39 -1.31 -0.50; O 155: -1.15 1.56 -2.36; O 119: 1.83 2.04 -1.67; O 78: 2.00 2.47 0.82; O 105: 0.11 -0.87 -2.92; O 171: 1.72 -2.19 1.50; O 150: -2.73 1.51 0.62; Ga 24: 1.86 -0.99 -2.55; Ga 45: 0.58 2.70 2.08; In 3: -1.17 0.21 3.30; O 132: 3.46 0.11 1.27; Ga 21: -0.52 0.59 -3.90; Ga 61: -2.24 -2.59 -1.84; Ga 41: -2.36 3.34 0.35", "about_this_form": ["A wider search in r²SCAN has since found a lower form at this site and charge.", "Its H is bonded as at charge +1, and metals nearby trap the two further electrons. Except in Ga-rich films with no In, such forms nearly always lie over their site's form at +1 in HSE06, even with the Fermi level at the conduction edge."], "nuclei": [{"nucleus": "²H of atom 179", "is": "an H on metal", "neighbours_(and_how_many_O_each_metal_has)": "Ga at 1.82 Å (4 O), Ga at 1.84 Å (2 O); nearest O at 2.50 and 2.68 Å", "C_Q_MHz": {"r²SCAN": 0.042, "LAK": 0.043, "HSE06": 0.045}, "η": {"r²SCAN": 0.43, "LAK": 0.44, "HSE06": 0.44}}, {"nucleus": "¹⁷O of atom 155", "is": "the most changed O within 4 Å", "neighbours_(and_how_many_O_each_metal_has)": "Ga at 1.84 Å (4 O), Ga at 1.92 Å (5 O), Ga at 2.01 Å (6 O)", "from_the_defect_Å": 2.8, "in_the_perfect_film": "Ga at 1.94 Å (4 O), Ga at 2.02 Å (5 O), Ga at 2.05 Å (5 O), Ga at 2.15 Å (6 O)", "moved_from_there_Å": 0.28, "in_the_perfect_film_in_r²SCAN": {"C_Q_MHz": -2.52, "η": 0.86}, "C_Q_MHz": {"r²SCAN": 4.62, "LAK": 4.34, "HSE06": 4.72}, "η": {"r²SCAN": 0.51, "LAK": 0.53, "HSE06": 0.52}}, {"nucleus": "⁷¹Ga of atom 17", "is": "the nearest metal to an H on metal", "neighbours": "O at 1.86, 1.89, 1.92 and 2.04 Å; H at 1.82 Å; nearest metal Ga at 3.05 Å", "from_the_defect_Å": 1.82, "in_the_perfect_film": "O at 1.86, 1.89, 1.98, 1.99 and 2.00 Å; nearest metal Ga at 3.17 Å", "moved_from_there_Å": 0.09, "in_the_perfect_film_in_r²SCAN": {"C_Q_MHz": -15.4, "η": 0.92}, "C_Q_MHz": {"r²SCAN": -17.0, "LAK": -17.2, "HSE06": -17.9}, "η": {"r²SCAN": 0.73, "LAK": 0.74, "HSE06": 0.71}}, {"nucleus": "⁷¹Ga of atom 69", "is": "a metal with a share of the trapped electrons", "neighbours": "O at 1.88 and 1.92 Å; H at 1.84 Å; nearest metal In at 2.62 Å", "from_the_defect_Å": 1.84, "in_the_perfect_film": "O at 1.81, 1.85, 1.87 and 1.94 Å; nearest metal Ga at 2.70 Å", "moved_from_there_Å": 1.41, "s_electrons_gained_in_r²SCAN": 0.17, "in_the_perfect_film_in_r²SCAN": {"C_Q_MHz": 16.8, "η": 0.71}, "C_Q_MHz": {"r²SCAN": 24.0, "LAK": -24.9, "HSE06": 24.8}, "η": {"r²SCAN": 0.96, "LAK": 0.98, "HSE06": 0.99}}, {"nucleus": "¹¹⁵In of atom 3", "is": "a metal with a share of the trapped electrons", "neighbours": "O at 2.11, 2.19, 2.24 and 2.30 Å; nearest metal Ga at 2.62 Å", "from_the_defect_Å": 3.51, "in_the_perfect_film": "O at 2.01, 2.07, 2.08 and 2.14 Å; nearest metal Ga at 2.91 Å", "moved_from_there_Å": 0.5, "s_electrons_gained_in_r²SCAN": 0.07, "in_the_perfect_film_in_r²SCAN": {"C_Q_MHz": -331, "η": 0.48}, "C_Q_MHz": {"r²SCAN": 342, "LAK": 345, "HSE06": 362}, "η": {"r²SCAN": 0.33, "LAK": 0.38, "HSE06": 0.36}}], "other_atoms_within_4_Å": {"columns": "the atom (and its neighbours), its distance from the defect in Å, C_Q in MHz in the perfect film in r²SCAN, the same here in r²SCAN, LAK and HSE06, and η here in r²SCAN", "rows": ["Ga 23 (4 O, was 5 O) 2.24 20.5 21.2 21.7 22.1 0.20", "O 135 (InGa3, was InGa2) 2.50 -4.13 -2.78 -2.70 -2.91 0.74", "O 124 (Ga3) 2.68 5.32 5.59 5.19 5.82 0.08", "O 136 (Ga3) 2.70 4.85 5.18 4.91 5.33 0.42", "O 131 (InGa2) 2.77 5.08 4.88 -4.53 5.18 0.99", "O 119 (Ga3) 2.82 5.20 4.83 4.54 4.98 0.71", "O 78 (Ga3) 2.98 4.03 4.30 4.03 4.48 0.56", "O 105 (Ga3) 3.02 5.05 4.90 4.60 5.04 0.26", "O 171 (InGa2) 3.16 4.58 4.67 4.41 4.84 0.76", "O 150 (Ga3) 3.17 4.46 5.48 5.12 5.72 0.31", "Ga 24 (4 O) 3.25 -19.1 -16.9 -16.8 -17.4 0.54", "Ga 45 (6 O, was 5 O) 3.27 13.8 -14.5 -14.7 -15.0 0.73", "O 132 (Ga4, was Ga3) 3.64 3.28 -1.76 -1.61 -1.87 0.91", "Ga 21 (5 O) 3.79 -15.6 15.0 15.0 15.5 0.43", "Ga 61 (4 O) 3.89 -19.6 -16.2 -16.1 -17.0 0.37", "Ga 41 (5 O) 3.90 19.1 13.0 13.0 13.4 0.56"]}, "run_times": ["r²SCAN ground state, with core levels and field gradients, in VASP, 2 runs (180 atoms): 568 to 657 s each on 16 vCPUs (AMD EPYC, Intel Xeon).", "LAK ground state, with core levels and field gradients, in VASP (180 atoms): 958 s on 16 vCPUs (AMD EPYC).", "HSE06 ground state, with core levels and field gradients, in VASP (180 atoms): 3,314 s on 16 vCPUs (AMD EPYC)."]}